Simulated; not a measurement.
{"formula": "Cs2Hg2SnI4", "space_group": "I4/mmm", "property": "Bader charges", "method": {"name": "r²SCAN+rVV10, with Bader's analysis of the density", "program": "our DFT code", "known_error": "In our tests on over 100 crystals, our DFT code's and VASP's mean charges of an element differed by 0.01 e in the median, and by about 0.3 e at most, in perchlorates, where our DFT code's match a calculation with all the electrons."}, "notes": ["A Bader charge is not an oxidation state: in a salt it's usually smaller, and in an alloy it also counts how the atoms share the space.", "Our own script averages the atoms' charges, and gives any maximum of the density on a bond between two like atoms of a non-metal or metalloid to those atoms.", "Electrons between the atoms, as in an electride, count as an atom's unless the density has a maximum there.", "The values leave out spin–orbit coupling."], "caution": "The crystal's structure or ground state is in some doubt; see the notes after the results.", "structure": {"cell": {"a": 9.04, "c": 8.928}, "sites": [["Cs", "4d", 0, 0.5, 0.25], ["Hg", "4e", 0, 0, 0.332], ["Sn", "2a", 0, 0, 0], ["I", "8h", 0.2443, 0.2443, 0]], "relaxed_in": "r²SCAN+rVV10", "starting_structure": "a calculated one from the Alexandria database"}, "values": {"mean_charges_e": {"Cs": 0.82, "Hg": 0.01, "Sn": 0.88, "I": -0.63}, "mean_basin_volumes_Å3": {"Cs": 38.7, "Hg": 34.8, "Sn": 24.4, "I": 48.3}}, "ground_state": {"method": "r²SCAN+rVV10", "program": "our DFT code", "energy_above_hull_meV_per_atom": 31, "magnetic_order": "none"}, "notes_on_the_results": {"notes": ["The remaining notes are on the crystal's structure and ground state.", "The ground state's bands, in r²SCAN+rVV10, touch or overlap only slightly, and that functional can close a real gap."]}, "run_times": {"this_property": ["Our DFT code, r²SCAN+rVV10 single point with Bader charges (9 atoms, 256 k-points): 44 s on 4 vCPUs (Intel Xeon)."]}}